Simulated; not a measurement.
{"formula": "La4YSc3Se8", "space_group": "R-3m", "property": "optical response and colour of a metal", "method": {"name": "r²SCAN", "program": "dft", "known_error": "In our tests on 21 metals, its reflectance near 633 nm missed the measured one by 4 percentage points in the median, but by 19 to 28 in copper, TiN and AuAl₂, and in an earlier test by 38 in VN."}, "notes": ["The spectrum is that of independent particles, without local fields or spin–orbit coupling. The free electrons' damping isn't calculated, but taken as 0.1 eV. The transitions between bands are smeared by 0.1 eV, and their lifetimes, which would smooth peaks and dips, are left out.", "A reflectance is a flat surface's at normal incidence, and the colour is that of its mirror reflection in daylight. They and ε are means over polarisations. The film is free-standing and has that mean ε, and the sunlight is AM1.5G. The sphere is far smaller than the wavelength, and a value for a range is a mean over photon energy. The dip is the lowest clear local minimum from 390 to 750 nm, and its place is only rough.", "r²SCAN misplaces the f levels of La, so the transitions from or to them are unreliable.", "The lowest plasmon is taken as the first energy at which ε₁ rises through zero with an ε₂ under 2, or under 5 if that zero is sharp. The strongest peak of energy loss can lie far higher. Over 8 eV ε₁ often grazes zero, so the plasmon can be many eV wide, and another zero could have counted. Its energy hasn't been tested against measurement."], "values": {"unscreened_plasma_energy_of_free_electrons_eV": 4.73, "least_unscreened_plasma_energy_over_polarisations_eV": 4.6, "polarisation_of_plasmon_and_onset": "none, as they are those of the mean ε", "lowest_plasmon_eV": 11.34, "interband_onset_eV": null, "reflectance_percent": {"450 nm": 11, "550 nm": 27, "633 nm": 48, "650 nm": 53}, "permittivity_at_633_nm": {"ε1": -2.3, "ε2": 2.8}, "dip_in_reflectance": {"wavelength_nm": 420, "reflectance_percent": 9}, "interband_ε2": {"0.5 eV": 38, "0.75 eV": 7.7, "1 eV": 3.7, "1.25 eV": 2.8, "1.5 eV": 2.5, "2 eV": 2.5, "3 eV": 1.6, "5 eV": 7.6}, "plasmonic_quality_−ε1/ε2_at_633_nm": 0.8, "colour_CIELAB": {"L*": 61, "a*": 12, "b*": 33, "C*": 35}, "sunlight_absorbed_by_an_opaque_piece_percent": 41, "daylight_through_a_10_nm_film_percent": 74, "width_of_hyperbolic_range_eV": 0.0, "absorption_of_a_small_sphere_in_water_um2_per_um3": {"400 to 700 nm": 35, "700 to 1350 nm": 15}, "mean_interband_ε2_from_800_to_2500_nm": 7.1}, "structure": {"cell": {"a": 8.124, "c": 20.73}, "sites": [["La", "3a", 0, 0, 0], ["La", "9e", 0.5, 0, 0], ["Y", "3b", 0, 0, 0.5], ["Sc", "9d", 0.5, 0, 0.5], ["Se", "6c", 0, 0, 0.2385], ["Se", "18h", 0.1628, 0.8372, 0.0934]], "relaxed_in": "r²SCAN", "starting_structure": "a calculated one from the Alexandria database"}, "ground_state": {"method": "r²SCAN", "program": "dft", "energy_above_hull_meV_per_atom": 37, "magnetic_order": "none"}, "notes_on_the_results": {"notes": ["The free electrons' plasma energy is 4.73 eV (4.6 across c and 5.0 along c). The mean ε₁ first rises through zero at 2.36 eV, but with an ε₂ of 2.8 that is too damped to count as a plasmon. With such a loss a zero counts only if its width is under a fifth of its energy, and this one's width is 1.57 eV. The lowest zero that is sharp, or has little loss, is the plasmon at 11.34 eV.", "Up to 8 eV, the mean ε₂ of the transitions between bands has a local peak of 8.2 at 5.3 eV. It is already over 1 at 0.3 eV, the lowest energy that is looked at, so no onset is given. A clear window, in which it stays under 1 just above the plasmon, is looked for only where the plasmon lies under 5 eV.", "At 633 nm, depending on the polarisation, it reflects 47% across c and 51% along c, a contrast of 5 points by the unrounded values.", "Between 0.5 and 5 eV, a small sphere of it in water absorbs with its most prominent peak at 1.83 eV, where its cross-section for each volume is 73 μm² per μm³ and ε is −3.3 + 1.9i. The sphere's plasmon needs ε₁ near −3.5 and a small ε₂.", "From 2.29 eV to 2.40 eV, ε₁ is negative for one polarisation and positive for another. But to count as hyperbolic it has to be larger in size than ε₂ in both, and no such range is 0.05 eV wide. Within that stretch it comes nearest at 2.33 eV, where ε is −0.26 + 3.1i across c and 0.17 + 2.1i along c."]}, "run_times": {"this_property": ["r²SCAN single point with independent-particle optics (16 atoms, 196 k-points, 288 bands, k·p interpolation between the k-points): 7.4 min on 4 vCPUs (Intel Xeon)."]}}